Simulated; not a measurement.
{"formula": "AgInMoO5", "space_group": "C2/c", "property": "effective masses", "method": {"name": "r²SCAN without spin–orbit coupling or phonons, as the bare bands' conductivity masses, averaged over each edge's carriers at 300 K", "program": "The DFT code and BoltzTraP2 26.3.1", "known_error": "We have no test on bands as narrow as its holes', whose masses depend strongly on the functional, and whose real carriers often hop as small polarons, while in our tests the electrons' masses of 12 semiconductors were 8% off HSE06's."}, "notes": ["A carrier's mass is the harmonic mean over directions.", "The distance to the next band is the least at one k-point, among the states within 0.1 eV of the edge.", "Spin–orbit coupling on its heavy atoms can change the masses markedly.", "Coordinates of k are in the reciprocal axes of the conventional cell.", "The remaining notes are on the crystal's structure and ground state.", "r²SCAN puts Cu's and Ag's filled d levels too high, so such a compound's gap is typically 0.8 to 1.5 eV too narrow, and can close."], "caution": "The crystal's structure or ground state is in some doubt; see the notes after the results.", "structure": {"cell": {"a": 7.357, "b": 9.338, "c": 7.461, "beta": 111.31}, "sites": [["Ag", "4e", 0, 0.3188, 0.25], ["In", "4a", 0, 0, 0], ["Mo", "4e", 0, 0.665, 0.25], ["O", "4e", 0, 0.0813, 0.25], ["O", "8f", 0.1025, 0.2207, 0.6234], ["O", "8f", 0.1816, 0.4436, 0.9167]], "relaxed_in": "r²SCAN", "starting_structure": "a calculated one from the Alexandria database"}, "values": {"electron_mass_mₑ": 1.1, "electron_masses_by_direction_mₑ": {"at 3° from c": 0.82, "along b": 1.0, "at 3° from the normal to the bc plane": 1.9}, "electron_density_of_states_mass_mₑ": 1.1, "effective_density_of_conduction_states_at_300_K_per_cm3": 3.1e+19, "conduction_bottom_at": "zone-boundary point k = (0, 1, 0)", "distance_to_the_next_conduction_band_eV": 0.66, "hole_mass_mₑ": 6.3, "hole_masses_by_direction_mₑ": {"along b": 4.6, "at 7° from the normal to the bc plane": 5.5, "at 7° from c": 13}, "hole_density_of_states_mass_mₑ": 9.3, "effective_density_of_valence_states_at_300_K_per_cm3": 7.1e+20, "valence_top_at": "zone-boundary point k = (0.5, 0.5, −0.5)", "distance_to_the_next_valence_band_eV": 0.13}, "ground_state": {"method": "r²SCAN", "program": "dft", "energy_above_hull_meV_per_atom": 79, "magnetic_order": "none"}, "notes_on_the_results": {"notes": ["The remaining notes are on the crystal's structure and ground state.", "The crystal's relaxation moved far from the starting structure."]}, "run_times": {"this_property": ["r²SCAN single point with band energies, 5 runs (16 atoms, 45 k-points): from 8 s (bands at 72 k-points) to 25 s (bands at 320 k-points) on 16 vCPUs (AMD EPYC), summing to 86 s.", "BoltzTraP2, band interpolation and Boltzmann transport (16 atoms, 6 bands, 518 irreducible k-points): 6 s on 4 vCPUs (AMD EPYC).", "Together these used 23 vCPU-minutes."]}}